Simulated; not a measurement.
{"formula": "Li5MgAu6", "space_group": "P2/m", "property": "optical response and colour of a metal", "method": {"name": "r²SCAN", "program": "dft", "known_error": "In our tests on 21 metals, its reflectance near 633 nm missed the measured one by 4 percentage points in the median, but by 19 to 28 in copper, TiN and AuAl₂, and in an earlier test by 38 in VN."}, "notes": ["The spectrum is that of independent particles, without local fields or spin–orbit coupling. The free electrons' damping isn't calculated, but taken as 0.1 eV. The transitions between bands are smeared by 0.1 eV, and their lifetimes, which would smooth peaks and dips, are left out.", "A reflectance is a flat surface's at normal incidence, and the colour is that of its mirror reflection in daylight. They and ε are means over polarisations. The film is free-standing and has that mean ε, and the sunlight is AM1.5G. The sphere is far smaller than the wavelength, and a value for a range is a mean over photon energy.", "r²SCAN puts the filled d bands of Au too high, so any transitions from them begin too low, in a true metal by some tenths of an eV.", "The lowest plasmon is taken as the first energy at which ε₁ rises through zero with an ε₂ under 2, or under 5 if that zero is sharp. The strongest peak of energy loss can lie far higher."], "structure": {"cell": {"a": 4.42, "b": 6.262, "c": 6.873, "beta": 105.55}, "sites": [["Li", "1a", 0, 0, 0], ["Li", "2m", 0.3336, 0, 0.6691], ["Li", "2n", 0.3349, 0.5, 0.6674], ["Mg", "1b", 0, 0.5, 0], ["Au", "2j", 0.5, 0.2397, 0], ["Au", "4o", 0.1707, 0.2456, 0.3397]], "relaxed_in": "r²SCAN", "starting_structure": "a calculated one from the Alexandria database"}, "values": {"unscreened_plasma_energy_of_free_electrons_eV": 7.34, "least_unscreened_plasma_energy_over_polarisations_eV": 7.07, "polarisation_of_plasmon_and_onset": "none, as they are those of the mean ε", "lowest_plasmon_eV": 7.45, "interband_onset_eV": null, "reflectance_percent": {"450 nm": 79, "550 nm": 83, "633 nm": 80, "650 nm": 80}, "permittivity_at_633_nm": {"ε1": -22, "ε2": 16}, "interband_ε2": {"0.5 eV": 55, "0.75 eV": 27, "1 eV": 24, "1.25 eV": 25, "1.5 eV": 24, "2 eV": 15, "3 eV": 4.5, "5 eV": 2.9}, "plasmonic_quality_−ε1/ε2_at_633_nm": 1.4, "colour_CIELAB": {"L*": 93, "a*": -3, "b*": 2, "C*": 3}, "sunlight_absorbed_by_an_opaque_piece_percent": 19, "daylight_through_a_10_nm_film_percent": 26, "width_of_hyperbolic_range_eV": 0.0, "absorption_of_a_small_sphere_in_water_um2_per_um3": {"400 to 700 nm": 14, "700 to 1350 nm": 2.9}, "mean_interband_ε2_from_800_to_2500_nm": 27}, "ground_state": {"method": "r²SCAN", "program": "dft", "energy_above_hull_meV_per_atom": 3, "magnetic_order": "none"}, "notes_on_the_results": {"notes": ["The free electrons' plasma energy is 7.34 eV (7.6 at 36° from a, 7.4 along b and 7.1 at 52° from c). With the transitions between bands, the lowest plasmon lies at 7.45 eV, where the mean ε₁ rises through zero and ε₂, with the free electrons' part, is 1.6.", "The mean ε₂ of the transitions between bands is already over 1 at 0.3 eV, the lowest energy that is looked at, so no onset is given. A clear window, in which it stays under 1 just above the plasmon, is looked for only where the plasmon lies under 5 eV.", "At 633 nm, by axis, ε is −26 + 9.4i at 28° from c, −26 + 17i along b and −15 + 22i at 44° from a. Depending on the polarisation, the reflectance runs from 70 to 88%, a contrast of 18 points.", "Between 0.5 and 5 eV, a small sphere of it in water absorbs with its most prominent peak at 4.05 eV, where its cross-section for each volume is 158 μm² per μm³ and ε is −3.3 + 2.6i for the polarisation that absorbs most. The sphere's plasmon needs ε₁ near −3.5 and a small ε₂."]}, "run_times": {"this_property": ["r²SCAN single point with independent-particle optics (12 atoms, 320 k-points, 160-point k-mesh for the optics, 128 bands, k·p interpolation between the k-points): 46 s on 16 vCPUs (Intel Xeon)."]}}